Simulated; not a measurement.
{"formula": "V2Ru3Rh3", "space_group": "Pmmm", "property": "optical response and colour of a metal", "method": {"name": "r²SCAN", "program": "dft", "known_error": "In our tests on 21 metals, its reflectance near 633 nm missed the measured one by 4 percentage points in the median, but by 19 to 28 in copper, TiN and AuAl₂, and in an earlier test by 38 in VN."}, "notes": ["The spectrum is that of independent particles, without local fields or spin–orbit coupling. The free electrons' damping isn't calculated, but taken as 0.1 eV. The transitions between bands are smeared by 0.1 eV, and their lifetimes, which would smooth peaks and dips, are left out.", "A reflectance is a flat surface's at normal incidence, and the colour is that of its mirror reflection in daylight. They and ε are means over polarisations. The film is free-standing and has that mean ε, and the sunlight is AM1.5G. The sphere is far smaller than the wavelength, and a value for a range is a mean over photon energy.", "These are the figures of the magnetic order that is given, and can change much with that order. The plasma energy and colour can be far off if the moments are false.", "The lowest plasmon is taken as the first energy at which ε₁ rises through zero with an ε₂ under 2, or under 5 if that zero is sharp. The strongest peak of energy loss can lie far higher. Over 8 eV ε₁ often grazes zero, so the plasmon can be many eV wide, and another zero could have counted. Its energy hasn't been tested against measurement."], "caution": "The crystal's structure or ground state is in some doubt; see the notes after the results.", "values": {"unscreened_plasma_energy_of_free_electrons_eV": 6.03, "least_unscreened_plasma_energy_over_polarisations_eV": 5.34, "polarisation_of_plasmon_and_onset": "along b", "lowest_plasmon_eV": 9.73, "interband_onset_eV": null, "reflectance_percent": {"450 nm": 75, "550 nm": 74, "633 nm": 71, "650 nm": 70}, "permittivity_at_633_nm": {"ε1": -6.5, "ε2": 57}, "interband_ε2": {"0.5 eV": 93, "0.75 eV": 60, "1 eV": 68, "1.25 eV": 65, "1.5 eV": 55, "2 eV": 57, "3 eV": 25, "5 eV": 7.0}, "plasmonic_quality_−ε1/ε2_at_633_nm": 0.11, "colour_CIELAB": {"L*": 89, "a*": -1, "b*": -1, "C*": 2}, "sunlight_absorbed_by_an_opaque_piece_percent": 27, "daylight_through_a_10_nm_film_percent": 6, "width_of_hyperbolic_range_eV": 0.0, "absorption_of_a_small_sphere_in_water_um2_per_um3": {"400 to 700 nm": 5.7, "700 to 1350 nm": 2.4}, "mean_interband_ε2_from_800_to_2500_nm": 65}, "structure": {"cell": {"a": 3.773, "b": 3.777, "c": 7.543}, "sites": [["V", "2q", 0, 0, 0.2478], ["Ru", "1b", 0.5, 0, 0], ["Ru", "1d", 0.5, 0, 0.5], ["Ru", "1e", 0, 0.5, 0], ["Rh", "1g", 0, 0.5, 0.5], ["Rh", "2t", 0.5, 0.5, 0.2508]], "relaxed_in": "r²SCAN", "starting_structure": "a calculated one from the Alexandria database"}, "ground_state": {"method": "r²SCAN", "program": "dft", "energy_above_hull_meV_per_atom": 47, "magnetic_order": "ferromagnetic", "kind_of_order_is_decided_in_this_method": false}, "notes_on_the_results": {"notes": ["The free electrons' plasma energy is 6.03 eV (6.2 along a, 6.5 along b and 5.3 along c). The plasmon is given for light polarised along b, where the crystal conducts best. That polarisation's ε₁ first rises through zero at 1.38 eV, but with an ε₂ of 49 that is too damped to count as a plasmon. The lowest zero that is sharp, or has little loss, is the plasmon at 9.73 eV.", "For light polarised along b, the ε₂ of the transitions between bands is already over 1 at 0.3 eV, the lowest energy that is looked at, so no onset is given. A clear window, in which it stays under 1 just above the plasmon, is looked for only where the plasmon lies under 5 eV.", "The absorption of a small sphere of it in water has no strong, clear peak between 0.5 and 5 eV, but rises to 47 μm² per μm³ by 5 eV. The sphere's plasmon needs ε₁ near −3.5 and a small ε₂.", "From 1.39 eV to 1.83 eV, ε₁ is negative for one polarisation and positive for another, and that is the widest of several such stretches. But to count as hyperbolic it has to be larger in size than ε₂ in both, and no such range is 0.05 eV wide. Within that stretch it comes nearest at 1.60 eV, where ε is −6.9 + 54i along a, 4.5 + 53i along b and −4.1 + 61i along c.", "The remaining notes are on the crystal's structure and ground state.", "The magnetic order is undecided, since the lowest states are too close to rank with confidence. DFT often gives a metal weak moments that the real one lacks, so this one's may not be real."]}, "run_times": {"this_property": ["r²SCAN single point with independent-particle optics (8 atoms, 800 k-points, 400-point k-mesh for the optics, 140 bands, k·p interpolation between the k-points, spin-polarised): 87 s on 16 vCPUs (AMD EPYC)."]}}